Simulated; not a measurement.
{"formula": "Zr6Au16Al7", "space_group": "Fm-3m", "property": "relaxed structure and formation energy", "method": {"name": "r²SCAN", "program": "our DFT code", "known_error": "On alloys and other crystals with few anions or none in our tests, it missed measured formation enthalpies by 0.05 eV per atom and volumes by 1.5% on average. Its competing phases and elements may have used any of our builds. Put on one zero, their energies agreed within 0.13 meV per atom in nine of ten, but about one magnetic run in fifty ended in another state."}, "notes": ["A learned potential took the relaxation's first steps, and DFT finished it. No distortion of lower symmetry was looked for, except any that an order of spins or orbitals brings, so the crystal may be unstable against one.", "The values with spin–orbit coupling rest on a further run, with no atom moved. All the others leave it out. In our tests on six compounds, our DFT code and VASP differed by 0.01 eV per atom on average in the coupling's effect on the formation energy.", "The hull is built from a list of measured and predicted phases of these elements, in the same method. Most of those were relaxed by a learned potential and then loosely by DFT, which in a few left the potential's cell as it was.", "In our tests the cohesive energies of 22 transition metals missed by 0.4 eV per atom on average, and a compound carries its elements' errors in proportion.", "The states at the Fermi level are averaged over about 0.1 eV.", "A label such as Au1 counts that element's sites, in the structure's order.", "The formation energy is relative to ω-Zr (lower in r²SCAN than its usual form), fcc Au and fcc Al.", "Our list of phases has no other structure of this formula, so none was compared."], "values": {"formation_energy_eV_per_atom": -0.586, "energy_above_hull_meV_per_atom": 0, "cohesive_energy_eV_per_atom": 4.52, "band_gap_eV": 0.0, "states_at_fermi_level_per_eV_per_atom": 0.26, "unenhanced_sommerfeld_coefficient_mJ_per_K2_per_mol_of_atoms": 0.62, "density_g_per_cm3": 12.55, "volume_Å3_per_atom": 17.73, "magnetic_order": "none", "formation_energy_with_spin_orbit_eV_per_atom": -0.619, "band_gap_with_spin_orbit_eV": 0.0, "states_at_fermi_level_with_spin_orbit_per_eV_per_atom": 0.28, "dimensions_of_bonding": 3, "is_polar": false, "nearest_neighbours_Å": {"Au–Al": 2.57, "Zr–Au": 2.92}, "neighbours": {"Zr": "8 Au (4 at 2.92 and 4 at 3.07 Å), 4 Al at 3.23 Å and 4 Zr at 3.73 Å [1 more Al at 3.72 Å]", "Au1": "4 Al (1 at 2.57 and 3 at 2.82 Å), 6 Au at 2.96 Å and 3 Zr at 3.07 Å", "Au2": "3 Al at 2.60 Å, 3 Zr at 2.92 Å and 6 Au (3 at 2.96 and 3 at 3.27 Å) [icosahedron]", "Al1": "8 Au at 2.57 Å [cube]", "Al2": "8 Au (4 at 2.60 and 4 at 2.82 Å) and 4 Zr at 3.23 Å [icosahedron]"}, "lowest_mixture_of_other_formulas": [{"formula": "ZrAu2", "space_group": "I4/mmm", "share_of_atoms": 0.569, "formation_energy_eV_per_atom": -0.637, "structure_is_from": "the Materials Project"}, {"formula": "AuAl2", "space_group": "Fm-3m", "share_of_atoms": 0.362, "formation_energy_eV_per_atom": -0.483, "structure_is_from": "the Materials Project"}, {"formula": "ZrAu3", "space_group": "Pmmn", "share_of_atoms": 0.069, "formation_energy_eV_per_atom": -0.548, "structure_is_from": "the Materials Project"}], "energy_above_that_mixture_meV_per_atom": -11}, "structure": {"cell": {"a": 12.718}, "sites": [["Zr", "24e", 0.2926, 0, 0], ["Au", "32f", 0.1165, 0.1165, 0.1165], ["Au", "32f", 0.341, 0.341, 0.341], ["Al", "4a", 0, 0, 0], ["Al", "24d", 0, 0.25, 0.25]], "relaxed_in": "r²SCAN", "before_relaxation": {"source": "a guess, made by putting other elements into another crystal's structure, and relaxing or resizing it with learned potentials", "space_group": "Fm-3m", "cell": {"a": 12.719}, "sites": [["Zr", "24e", 0.2967, 0, 0], ["Au", "32f", 0.1172, 0.1172, 0.1172], ["Au", "32f", 0.3412, 0.3412, 0.3412], ["Al", "4a", 0, 0, 0], ["Al", "24d", 0, 0.25, 0.25]]}}, "notes_on_the_results": {"notes": ["The relaxed crystal is itself among the listed phases, one built by analogy with a form of Zr₆Cu₁₆Al₇.", "No lower state came from starting with parallel or opposed spins."]}, "run_times": {"relaxation_and_ground_state": ["The learned potential PET-MAD, first guess at the structure, which DFT may not use (29 atoms): 12 s on 4 vCPUs (AMD EPYC).", "Our DFT code, r²SCAN single point, 2 runs (29 atoms): 20 s (4×4×4 k-mesh, light settings) and 86 s (16 k-points, spin-polarised) on 4 vCPUs (Intel Xeon).", "Our DFT code, r²SCAN single point, 9 runs: from 14 s (29 atoms, 4×4×4 k-mesh, spin-polarised, light settings) to 55 s (58 atoms, 32 k-points, spin-polarised, light settings) on 16 vCPUs (Intel Xeon), summing to 4.4 min.", "Our DFT code, r²SCAN relaxation (29 atoms, 5×5×5 k-mesh, 5 steps): 18 s on 16 vCPUs (Intel Xeon).", "Our DFT code, r²SCAN single point with band energies (29 atoms, 5×5×5 k-mesh, bands at 32 k-points): 31 s on 16 vCPUs (Intel Xeon).", "Our DFT code, r²SCAN single point with density of states (29 atoms, 4×4×4 k-mesh, 8×8×8 k-mesh for the density of states): 17 s on 16 vCPUs (Intel Xeon).", "Our DFT code, r²SCAN+SOC single point with density of states (29 atoms, 4×4×4 k-mesh, 8×8×8 k-mesh for the density of states): 67 s on 16 vCPUs (Intel Xeon).", "Together these used 1.9 vCPU-hours."]}}